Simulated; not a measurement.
{"formula": "HfTiSbAs", "space_group": "P-3m1", "property": "orbital make-up of the electronic states", "method": {"name": "r²SCAN, with Löwdin's projections of the states", "program": "our DFT code", "known_error": "In our tests on 61 crystals, our DFT code and VASP agreed within 0.05 eV on a centre and 1 point on a share nine times in ten, but another choice of orbitals often changes a share by 10 to 60% of itself, and typically moves a centre by 0.1 eV, or by 0.3 for an early metal's d and 0.7 for a metal's p."}, "notes": ["Our DFT code projects the states on free atoms' orbitals, made orthogonal by Löwdin's method, and our own script averages over energy, so counts and shares are approximate.", "A shell's centre is the mean energy of the middle 80% of its filled states, over all its element's atoms, and its marks are the means around their 10% and 90% points. Its count includes its share of the bonds, so a formally empty shell has one too.", "Energies are from the Fermi level, and states are counted down to −17 eV. A shell may have gaps between its marks, so its centre is a mean and needn't be a level. Weight in a distant band can pull a mark far out, and the centre too.", "Densities of states are of both spins, and are converged to about 5%, except beside narrow peaks and in dips. Those at the Fermi level are averaged over about 0.1 eV, so beside a steep edge they take in its tail.", "The rest of the states lies in shells that aren't named, such as most elements' outer s, or in no orbital, as between the atoms. Most metals' empty p shells aren't projected on, so their neighbours' counts and shares take in part of that weight.", "These states are calculated without spin–orbit coupling, which would split Hf 5d and Sb 5p."], "structure": {"cell": {"a": 3.828, "c": 12.868}, "sites": [["Hf", "2d", "1/3", "2/3", 0.1137], ["Ti", "2d", "1/3", "2/3", 0.3994], ["Sb", "2d", "1/3", "2/3", 0.7383], ["As", "1a", 0, 0, 0], ["As", "1b", 0, 0, 0.5]], "relaxed_in": "r²SCAN", "starting_structure": "a calculated one from the Open Quantum Materials Database"}, "values": {"filled_shells": {"Hf 5d": {"electrons_per_atom": 3.2, "centre_eV": -3.13, "lower_mark_eV": null, "upper_mark_eV": -0.6}, "Ti 3d": {"electrons_per_atom": 3.0, "centre_eV": -2.18, "lower_mark_eV": -5.6, "upper_mark_eV": -0.4}, "Sb 5s": {"electrons_per_atom": 1.5, "centre_eV": -9.97, "lower_mark_eV": -10.8, "upper_mark_eV": -7.6}, "Sb 5p": {"electrons_per_atom": 3.7, "centre_eV": -3.22, "lower_mark_eV": -5.4, "upper_mark_eV": -1.4}, "As 4s": {"electrons_per_atom": 1.5, "centre_eV": -12.17, "lower_mark_eV": -13.0, "upper_mark_eV": -10.2}, "As 4p": {"electrons_per_atom": 3.8, "centre_eV": -4.21, "lower_mark_eV": -5.9, "upper_mark_eV": -2.7}}, "states_at_the_fermi_level_per_eV_per_atom": 0.32, "mean_states_per_eV_per_atom_in_ranges_from_the_fermi_level": {"−1.5 to 0 eV": 0.43, "−0.3 to 0 eV": 0.3, "0 to 0.3 eV": 0.34, "0 to 1.5 eV": 0.89}, "shares_at_the_fermi_level_percent": {"Ti 3d": 50, "Hf 5d": 40, "Sb 5p": 4, "As 4p": 2, "the rest": 4}, "states_at_the_fermi_level_per_eV_per_atom_of_its_element": {"Hf 5d": 0.52, "Ti 3d": 0.65, "Sb 5s": 0.005, "Sb 5p": 0.048, "As 4s": 0.001, "As 4p": 0.026}}, "ground_state": {"method": "r²SCAN", "program": "our DFT code", "energy_above_hull_meV_per_atom": 4, "magnetic_order": "none"}, "notes_on_the_results": {"notes": ["Part of Hf 5d lies far down, among the s bands, which pull its lower mark down to −8.5 eV, so that isn't given as a value.", "Within 1.5 eV of the Fermi level the density of states, per eV and atom and averaged over about 0.1 eV, is highest (1.47) at +1.35 eV. Within 1.5 eV of the Fermi level it is lowest (0.26) at −0.10 eV."]}, "run_times": {"this_property": ["Our DFT code, r²SCAN single point with density of states (8 atoms, 363 k-points, 2,000-point k-mesh for the density of states): 12 s on 16 vCPUs (AMD EPYC)."]}}